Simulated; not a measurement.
{"formula": "MgNi3Ge2", "space_group": "P6_3/mmc", "property": "relaxed structure and formation energy", "method": {"name": "r²SCAN", "program": "dft", "known_error": "On alloys and other crystals with few anions or none in our tests, it missed measured formation enthalpies by 0.05 eV per atom and volumes by 1.5% on average. Its competing phases and elements may have used any of our builds. Put on one zero, their energies agreed within 0.13 meV per atom in nine of ten, but about one magnetic run in fifty ended in another state."}, "notes": ["A learned potential took the relaxation's first steps, and DFT finished it. No distortion of lower symmetry was looked for, except any that an order of spins or orbitals brings, so the crystal may be unstable against one.", "The hull is built from a list of measured and predicted phases of these elements, in the same method. Most of those were relaxed by a learned potential and then loosely by DFT, which in a few left the potential's cell as it was.", "In our tests the cohesive energies of 22 transition metals missed by 0.4 eV per atom on average, and a compound carries its elements' errors in proportion.", "The states at the Fermi level are averaged over about 0.1 eV.", "A label such as Ni1 counts that element's sites, in the structure's order.", "The formation energy is relative to hcp Mg, ferromagnetic fcc Ni and diamond Ge.", "Our list of phases has no other structure of this formula, so none was compared."], "structure": {"cell": {"a": 4.023, "c": 11.194}, "sites": [["Mg", "2b", 0, 0, 0.25], ["Ni", "2a", 0, 0, 0], ["Ni", "4f", "1/3", "2/3", 0.1202], ["Ge", "4f", "1/3", "2/3", 0.5972]], "relaxed_in": "r²SCAN", "before_relaxation": {"source": "a calculated one from the Alexandria database", "space_group": "P6_3/mmc", "cell": {"a": 4.076, "c": 11.244}, "sites": [["Mg", "2b", 0, 0, 0.25], ["Ni", "2a", 0, 0, 0], ["Ni", "4f", "1/3", "2/3", 0.1217], ["Ge", "4f", "1/3", "2/3", 0.5985]]}}, "values": {"formation_energy_eV_per_atom": -0.296, "energy_above_hull_meV_per_atom": 38, "cohesive_energy_eV_per_atom": 4.2, "band_gap_eV": 0.0, "states_at_fermi_level_per_eV_per_atom": 0.44, "unenhanced_sommerfeld_coefficient_mJ_per_K2_per_mol_of_atoms": 1.04, "density_g_per_cm3": 7.32, "volume_Å3_per_atom": 13.08, "magnetic_order": "none", "dimensions_of_bonding": 3, "is_polar": false, "nearest_neighbours_Å": {"Ni–Ge": 2.34, "Mg–Ni": 2.74}, "neighbours": {"Mg": "8 Ni (6 at 2.74 and 2 at 2.80 Å) and 6 Ge at 2.88 Å", "Ni1": "6 Ge at 2.56 Å, 6 Ni at 2.68 Å and 2 Mg at 2.80 Å", "Ni2": "4 Ge (3 at 2.34 and 1 at 2.43 Å), 4 Ni (3 at 2.68 and 1 at 2.91 Å) and 3 Mg at 2.74 Å", "Ge": "7 Ni (3 at 2.34, 1 at 2.43 and 3 at 2.56 Å) and 3 Mg at 2.88 Å"}, "shortest_distances_of_other_pairs_Å": {"Ge–Ge": 3.18}, "lowest_mixture_of_other_formulas": [{"formula": "Mg6Ni16Ge7", "space_group": "Fm-3m", "share_of_atoms": 0.483, "formation_energy_eV_per_atom": -0.357, "structure_is_from": "the Materials Project"}, {"formula": "Mg4Ni7Ge6", "space_group": "Im-3m", "share_of_atoms": 0.283, "formation_energy_eV_per_atom": -0.354, "structure_is_by_analogy": true}, {"formula": "NiGe", "space_group": "Pnma", "share_of_atoms": 0.233, "formation_energy_eV_per_atom": -0.263, "structure_is_from": "the Materials Project"}], "energy_above_that_mixture_meV_per_atom": 38}, "notes_on_the_results": {"notes": ["The relaxed crystal is itself among the listed phases, one built by analogy with a form of SrNi₃Ge₂.", "No lower state came from starting with parallel or opposed spins."]}, "run_times": {"relaxation_and_ground_state": ["The learned potential PET-OMat, first guess at the structure, which DFT may not use (12 atoms): 12 s on 4 vCPUs (AMD EPYC).", "r²SCAN single point, 8 runs (12 atoms): from 11 s (324 k-points, light settings) to 20 s (324 k-points, spin-polarised, light settings) on 4 vCPUs (AMD EPYC), summing to 2.2 min.", "r²SCAN single point, 3 runs (24 atoms, spin-polarised, light settings): from 23 s (162 k-points) to 32 s (200 k-points) on 16 vCPUs (AMD EPYC), summing to 85 s.", "r²SCAN relaxation (12 atoms, 324 k-points, 6 steps): 16 s on 16 vCPUs (AMD EPYC).", "r²SCAN single point with band energies (12 atoms, 400 k-points, bands at 128 k-points): 10 s on 16 vCPUs (AMD EPYC).", "Together these used 39 vCPU-minutes."]}}